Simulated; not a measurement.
{"formula": "NiTa4Te4", "space_group": "Pbam", "property": "orbital make-up of the electronic states", "method": {"name": "r²SCAN+rVV10, with Löwdin's projections of the states", "program": "our DFT code", "known_error": "In our tests on 61 crystals, our DFT code and VASP agreed within 0.05 eV on a centre and 1 point on a share nine times in ten, but another choice of orbitals often changes a share by 10 to 60% of itself, and typically moves a centre by 0.1 eV, or by 0.3 for an early metal's d and 0.7 for a metal's p."}, "notes": ["Our DFT code projects the states on free atoms' orbitals, made orthogonal by Löwdin's method, and our own script averages over energy, so counts and shares are approximate.", "A shell's centre is the mean energy of the middle 80% of its filled states, over all its element's atoms, and its marks are the means around their 10% and 90% points. Its count includes its share of the bonds, so a formally empty shell has one too.", "Energies are from the Fermi level, and states are counted down to −12 eV, or −17 for Ta 5d, Te 5s and Te 5p. A shell may have gaps between its marks, so its centre is a mean and needn't be a level. Weight in a distant band can pull a mark far out, and the centre too.", "Densities of states are of both spins, and are converged to about 5%, except beside narrow peaks and in dips. Those at the Fermi level are averaged over about 0.1 eV, so beside a steep edge they take in its tail.", "The rest of the states lies in shells that aren't named, such as most elements' outer s, or in no orbital, as between the atoms. Most metals' empty p shells aren't projected on, so their neighbours' counts and shares take in part of that weight.", "These states are calculated without spin–orbit coupling, which would split Ta 5d and Te 5p."], "caution": "The crystal's structure or ground state is in some doubt; see the notes after the results.", "values": {"filled_shells": {"Ni 3d": {"electrons_per_atom": 8.6, "centre_eV": -3.26, "lower_mark_eV": -4.6, "upper_mark_eV": -1.5}, "Ta 5d": {"electrons_per_atom": 4.1, "centre_eV": -2.64, "lower_mark_eV": -6.1, "upper_mark_eV": -0.4}, "Te 5s": {"electrons_per_atom": 1.8, "centre_eV": -11.47, "lower_mark_eV": -12.4, "upper_mark_eV": -6.9}, "Te 5p": {"electrons_per_atom": 4.3, "centre_eV": -3.12, "lower_mark_eV": -5.3, "upper_mark_eV": -1.0}}, "states_at_the_fermi_level_per_eV_per_atom": 0.74, "mean_states_per_eV_per_atom_in_ranges_from_the_fermi_level": {"−1.5 to 0 eV": 0.65, "−0.3 to 0 eV": 0.75, "0 to 0.3 eV": 0.69, "0 to 1.5 eV": 0.49}, "shares_at_the_fermi_level_percent": {"Ta 5d": 69, "Ni 3d": 16, "Te 5p": 12, "Te 5s": 1, "the rest": 3}, "states_at_the_fermi_level_per_eV_per_atom_of_its_element": {"Ni 3d": 1.08, "Ta 5d": 1.15, "Te 5s": 0.01, "Te 5p": 0.2}}, "structure": {"cell": {"a": 10.655, "b": 18.368, "c": 4.728}, "sites": [["Ni", "4e", 0, 0, 0.2501], ["Ta", "4g", 0.0621, 0.1204, 0], ["Ta", "4g", 0.2096, 0.9657, 0], ["Ta", "4h", 0.1046, 0.8902, 0.5], ["Ta", "4h", 0.1911, 0.061, 0.5], ["Te", "4g", 0.1703, 0.605, 0], ["Te", "4g", 0.1777, 0.8122, 0], ["Te", "4h", 0.1021, 0.2078, 0.5], ["Te", "4h", 0.1416, 0.4387, 0.5]], "relaxed_in": "r²SCAN+rVV10", "starting_structure": "a calculated one from the Materials Project"}, "ground_state": {"method": "r²SCAN+rVV10", "program": "our DFT code", "energy_above_hull_meV_per_atom": 0, "magnetic_order": "ferromagnetic", "kind_of_order_is_decided_in_this_method": false}, "notes_on_the_results": {"notes": ["Within 1.5 eV of the Fermi level the density of states, per eV and atom and averaged over about 0.1 eV, is highest (0.78) at −0.80 eV. Within 1.5 eV of the Fermi level it is lowest (0.23) at +1.30 eV.", "The remaining notes are on the crystal's structure and ground state.", "The magnetic order is undecided, since the lowest states are too close to rank with confidence. DFT often gives a metal weak moments that the real one lacks, so this one's may not be real."]}, "run_times": {"this_property": ["Our DFT code, r²SCAN+rVV10 single point with density of states (36 atoms, 96 k-points, 392-point k-mesh for the density of states, spin-polarised): 24 min on 16 vCPUs (AMD EPYC).", "Our DFT code, r²SCAN+rVV10 single point with density of states, 2 runs (36 atoms, 165 k-points, 392-point k-mesh for the density of states, spin-polarised): 33 to 47 min each on 32 vCPUs (Intel Xeon).", "Our DFT code, r²SCAN+rVV10 single point with density of states, with its SCF unconverged, 2 runs (36 atoms, 165 k-points, 392-point k-mesh for the density of states, spin-polarised): 30 to 37 min each on 16 vCPUs (AMD EPYC).", "Together these used 67 vCPU-hours."]}}